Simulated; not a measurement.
{"title": "SiHCl₃(g) → SiHCl₂* + Cl*, at two neighbouring atoms of a step's edge (bare Si and bare Si) on otherwise H-covered Si(001)-2×1 with unrebonded SB steps", "sort": "dissociative adsorption", "process": "epitaxy on Si from the vapour, or its doping, pretreatment or contamination", "equation": "SiHCl₃(g) → SiHCl₂* + Cl*", "surface": "H-covered Si(001)-2×1 with unrebonded SB steps: a strip of the top layer, three dimers long, that repeats every eight surface spacings. The steps cross its dimer rows, and each atom of their edges keeps a dangling bond. Each dangling bond bears H, except at the reacting site. The site is two neighbouring atoms of a step's edge (Si and Si), which are bare. What it costs to uncover a site isn't counted. In the equation, * marks a group on the surface.", "molecules": ["trichlorosilane"], "series": [{"series": "dissociative adsorption, as the face changes (reaction: SiHCl₃(g) → SiHCl₂* + Cl*; crystal: Si; cover of the other sites: H)", "what_changes": "the face", "here": "(001)-2×1 with unrebonded SB steps, at two neighbouring atoms of a step's edge (bare Si and bare Si)"}, {"series": "dissociative adsorption, as the reaction changes (crystal: Si; face: (001)-2×1 with unrebonded SB steps; cover of the other sites: H; at two neighbouring atoms of a step's edge (bare Si and bare Si))", "what_changes": "the reaction", "here": "SiHCl₃(g) → SiHCl₂* + Cl*"}], "method": {"slab": "The slab has 7 atomic layers, and was built at the bulk's r²SCAN+rVV10 lattice constants. Its lowest two layers are held, as is the underside's ending of H. The top's reconstruction and cover were chosen, and weren't tested against others. For this record DFT relaxed all but the 128 held atoms of the slab's 302 (Si₂₀₄H₉₈), in a periodic cell of 15.37 by 30.75 Å at 90° (4.73 nm²) that is 25 Å high.", "dft": "Plane-wave PAW DFT in our DFT code, with a cutoff of 510 eV (around which the plane waves fade out), the single k-point (0.25, 0.25), Gaussian smearing of 0.02 eV and a dipole correction. Each gas is one molecule in a box, at the same cutoff. Structures were converged on r²SCAN+rVV10's own forces, to 0.03 eV/Å unless a doubt says otherwise, by our optimiser, in which a learned potential only chooses the next point. Each energy is then a single point with a search for lower electronic states, magnetic ones included. The values in HSE06-D3(BJ), rev-vdW-DF2 and RPBE are such single points on r²SCAN+rVV10's structures, and not those methods' own minima or saddles. RPBE has no dispersion term, so can put a state that dispersion binds, as it does a large adsorbed molecule, far too high.", "search": "Paths were searched with the potential PET-MAD (PET-MAD-S 1.6, learned from r²SCAN without spin), with D3(BJ) added. From 2 choices of reacting atoms it relaxed 98 poses with the bonds half made, tried to climb from 6 of them to saddles, and drove the bonds from 10 other starts, and found 9 paths, repeats included. DFT puts this surface lowest with parallel spins on its two bare atoms, but the potential knows no spin and searched on the closed shell's structure, so a radical's route could have been missed. One of the lowest paths was then tried in DFT. Each saddle has a negative curvature in DFT, and was followed down on both sides. A lower path, or another reaction altogether, may exist. Any barrier between the gas and the path's start wasn't searched for in DFT.", "zero_point_terms": "They are harmonic, from the vibrations of 14 atoms at and around the reacting bonds, with all the others held. Each is for r²SCAN+rVV10's own states, and needn't suit a method whose value is between others.", "warnings": "The optimiser's points go through the program's interface for dynamics, which can warn of a trajectory's energy whenever the search jumps to an unrelated structure. A real change of electronic state at a given structure shows against its single point, and is then listed as a doubt."}, "known_errors": ["This sort of step missed our check against measurements. Against 3 measured activation energies of hydrides' and HCl's sticking on Si(001) and Ge(001), with zero-point terms added and the lowest of our mechanisms for each, r²SCAN+rVV10 was off by 0.33 eV on average (98% of their mean size), and too low in each. On the same structures the error was 0.26 eV (77%) in HSE06-D3(BJ), 0.21 eV (62%) in rev-vdW-DF2, 0.19 eV (57%) in RPBE. An apparent activation energy of sticking is only a rough measure of the saddle's energy from the gas.", "In 94 random steps of this kind, a second search with two to four times the tries found a path more than 0.1 eV lower, or one with no barrier, in 6, where barriers averaged 1.0 eV. Six slower ones hadn't ended, and neither search can find a mechanism that wasn't among its routes.", "On our structures, mostly of non-metals, VASP's single points repeated 133 of r²SCAN+rVV10's barriers to 0.008 eV on average (1% of their mean size), and 159 reaction energies to 0.012 eV (1%). A finer k-mesh moved such values by under 0.01 eV on average (under 1%), and by 0.17 eV at most.", "Energies are electronic ones, extrapolated to no smearing, with no zero-point, thermal or entropy terms and no spin–orbit coupling. They hold for this slab and coverage, and the slab's size wasn't varied for this case."], "doubts": ["Some of these results are doubtful; see the notes after them."], "reacting_bonds": {"site_and_mechanism": "SiHCl₂ goes to a surface Si atom and Cl to the other", "bonds_to_form": ["Si303–Si28", "Cl304–Si27"], "bonds_to_break": ["Si303–Cl304"]}, "outcome": "One saddle was found on the path.", "values": [{"quantity": "barrier", "definition": "The energy of the saddle less that of the path's start.", "eV": {"r²SCAN+rVV10": 0.63, "HSE06-D3(BJ)": 0.57, "rev-vdW-DF2": 0.36, "RPBE": 0.76}, "agreement": "The slab's 3 methods with dispersion span 0.27 eV, or 43% of r²SCAN+rVV10's value.", "zero_point_term_to_add_eV": {"r²SCAN+rVV10": -0.02}}, {"quantity": "saddle's energy from the gas", "definition": "The energy of the saddle less that of the reactants apart. It's negative where the saddle lies below the gas's level.", "eV": {"r²SCAN+rVV10": 0.25, "HSE06-D3(BJ)": -0.01, "rev-vdW-DF2": -0.03, "RPBE": 1.08}, "agreement": "The slab's 3 methods with dispersion lie on both sides of zero, and span 0.28 eV, or 112% of r²SCAN+rVV10's value. RPBE, without dispersion, has the same sign as r²SCAN+rVV10.", "zero_point_term_to_add_eV": {"r²SCAN+rVV10": -0.01}}, {"quantity": "reverse barrier", "definition": "The energy of the saddle less that of the path's end.", "eV": {"r²SCAN+rVV10": 2.58, "HSE06-D3(BJ)": 2.62, "rev-vdW-DF2": 2.36, "RPBE": 2.37}, "agreement": "The slab's 3 methods with dispersion span 0.26 eV, or 10% of r²SCAN+rVV10's value.", "zero_point_term_to_add_eV": {"r²SCAN+rVV10": -0.04}}, {"quantity": "largest rise", "definition": "Each method's own largest rise from one state to a later one, between the reactants and the products, among the states that it calculated. In r²SCAN+rVV10 it's from the path's start to the saddle.", "eV": {"r²SCAN+rVV10": 0.63, "HSE06-D3(BJ)": 0.57, "rev-vdW-DF2": 0.36, "RPBE": 1.08}, "agreement": "The slab's 3 methods with dispersion span 0.27 eV, or 43% of r²SCAN+rVV10's value.", "zero_point_term_to_add_eV": {"r²SCAN+rVV10": -0.02}}, {"quantity": "adsorption energy", "definition": "The energy of the path's start less that of the reactants apart. It's negative where the gas binds, before it reacts. Only places near the reacting sites were searched.", "eV": {"r²SCAN+rVV10": -0.38, "HSE06-D3(BJ)": -0.58, "rev-vdW-DF2": -0.39, "RPBE": 0.31}, "agreement": "The slab's 3 methods with dispersion agree on the sign, and span 0.20 eV, or 53% of r²SCAN+rVV10's value. RPBE, without dispersion, has the opposite sign to r²SCAN+rVV10.", "zero_point_term_to_add_eV": {"r²SCAN+rVV10": 0.01}}, {"quantity": "reaction energy", "definition": "The energy of the path's end less that of the reactants apart. It's negative where the step releases energy. The product is the minimum in which this path ends, and may not be the lowest.", "eV": {"r²SCAN+rVV10": -2.34, "HSE06-D3(BJ)": -2.64, "rev-vdW-DF2": -2.39, "RPBE": -1.29}, "agreement": "The slab's 3 methods with dispersion agree on the sign, and span 0.30 eV, or 13% of r²SCAN+rVV10's value. RPBE, without dispersion, has the same sign as r²SCAN+rVV10.", "zero_point_term_to_add_eV": {"r²SCAN+rVV10": 0.03}}], "rate_constants": {"about": "log₁₀ of rates in s⁻¹ over one saddle at one site, by harmonic transition-state theory. Each takes its method's energies, and r²SCAN+rVV10's quantum vibrations of the atoms that the zero-point terms cover, with those under 50 cm⁻¹ raised to that. The spread is that of the methods with dispersion. It isn't the whole error, since tunnelling, other paths, anharmonic motion and the other atoms' entropy are left out. None is given where a barrier is too low for the theory, or from a molecule that the method binds by under 3kT. They haven't been checked against measurements, and aren't rates of growth or etching.", "tables": [{"of": "From the gas over the saddle. It's for a free site and an ideal gas at 1 Torr, and holds while adsorbed molecules mostly desorb again. None is given where they would mostly fill the site.", "rates": [{"celsius": 400, "log10_per_second": {"r²SCAN+rVV10": -1.4, "HSE06-D3(BJ)": 0.6, "rev-vdW-DF2": 0.7, "RPBE": -7.6}, "spread_in_decades": 2.1}, {"celsius": 600, "log10_per_second": {"r²SCAN+rVV10": -0.7, "HSE06-D3(BJ)": 0.7, "rev-vdW-DF2": 0.8, "RPBE": -5.6}, "spread_in_decades": 1.5}, {"celsius": 800, "log10_per_second": {"r²SCAN+rVV10": -0.3, "HSE06-D3(BJ)": 0.9, "rev-vdW-DF2": 1.0, "RPBE": -4.2}, "spread_in_decades": 1.3}, {"celsius": 1000, "log10_per_second": {"r²SCAN+rVV10": 0.0, "HSE06-D3(BJ)": 1.0, "rev-vdW-DF2": 1.1, "RPBE": -3.3}, "spread_in_decades": 1.1}]}, {"of": "From the path's start over the saddle. The molecule can desorb instead, so this doesn't rank gases by how readily they react.", "rates": [{"celsius": 400, "log10_per_second": {"r²SCAN+rVV10": 7.1, "HSE06-D3(BJ)": 7.6, "rev-vdW-DF2": 9.2, "RPBE": null}, "spread_in_decades": 2.1}, {"celsius": 600, "log10_per_second": {"r²SCAN+rVV10": 8.2, "HSE06-D3(BJ)": 8.6, "rev-vdW-DF2": 9.8, "RPBE": null}, "spread_in_decades": 1.6}, {"celsius": 800, "log10_per_second": {"r²SCAN+rVV10": 8.8, "HSE06-D3(BJ)": 9.1, "rev-vdW-DF2": 10.1, "RPBE": null}, "spread_in_decades": 1.3}, {"celsius": 1000, "log10_per_second": {"r²SCAN+rVV10": 9.3, "HSE06-D3(BJ)": 9.6, "rev-vdW-DF2": 10.4, "RPBE": null}, "spread_in_decades": 1.1}]}, {"of": "Backwards from the path's end over the saddle.", "rates": [{"celsius": 400, "log10_per_second": {"r²SCAN+rVV10": -6.6, "HSE06-D3(BJ)": -6.9, "rev-vdW-DF2": -4.9, "RPBE": -4.9}, "spread_in_decades": 2.0}, {"celsius": 600, "log10_per_second": {"r²SCAN+rVV10": -2.2, "HSE06-D3(BJ)": -2.4, "rev-vdW-DF2": -0.9, "RPBE": -0.9}, "spread_in_decades": 1.5}, {"celsius": 800, "log10_per_second": {"r²SCAN+rVV10": 0.6, "HSE06-D3(BJ)": 0.4, "rev-vdW-DF2": 1.6, "RPBE": 1.6}, "spread_in_decades": 1.2}, {"celsius": 1000, "log10_per_second": {"r²SCAN+rVV10": 2.5, "HSE06-D3(BJ)": 2.3, "rev-vdW-DF2": 3.4, "RPBE": 3.4}, "spread_in_decades": 1.1}]}]}, "notes": ["Where two minima follow each other on the path, the saddle between them wasn't located. They can differ in conformation or in bonding."], "states": {"about": "All of these are r²SCAN+rVV10's, unless a key names another method. An atom's number is its place in the cell, and a bonded neighbour is any atom within about 1.3 times the sum of the covalent radii, which at a saddle can be a mere contact. Energies count from the surface before the step, with any arriving gas far away. An imaginary wavenumber is from DFT's curvature along a direction that the optimiser's model gave, so its size is a lower limit. Stiff vibrations are the harmonic ones above 1300 cm⁻¹, of the atoms around the reacting bonds alone. Bader's charges are left out where their basins were doubtful, and on a slab with covalent bonds between like atoms, where their signs can mislead. Löwdin's are on another scale, and are too positive by the electrons that their orbitals miss, as their mean shows. Atoms' moments are Hirshfeld's. A slab's gap and edges are those of the whole thin slab at its k-points, surface states and underside included, so they aren't the material's own. Those points omit Γ, so they can overstate even the slab's gap, and serve only to compare states. Where a molecule has no bound empty level, its LUMO is a state of its box. The dipole is the whole cell's, and is positive where its positive end is on top.", "in_order": [{"state": "the surface before the step", "is": "a minimum", "stiff_vibrations_per_cm": [2158, 2165], "bonded_neighbours_Å": {"Si27": "Si59 2.32, Si3 2.34, Si58 2.35", "Si28": "Si59 2.32, Si4 2.34, Si60 2.35"}, "loewdin_charges_e": {"Si27": 0.01, "Si28": 0.01, "mean of all atoms": 0.04}, "moments_muB": {"cell": -2.0, "Si27": -0.59, "Si28": -0.59}, "gap_eV": {"r²SCAN+rVV10": 1.11, "HSE06-D3(BJ)": 1.45}, "band_edges_from_the_vacuum_eV": {"r²SCAN+rVV10": {"highest_filled": -5.06, "lowest_empty": -3.95}, "HSE06-D3(BJ)": {"highest_filled": -5.25, "lowest_empty": -3.8}}, "dipole_e_Å": 0.43}, {"state": "the arriving gas", "is": "a molecule of SiHCl₃", "lengths_Å": {"Si303–Cl304": 2.03}, "stiff_vibrations_per_cm": [2303], "bonded_neighbours_Å": {"Si303": "H307 1.47, Cl306 2.03, Cl304 2.03, Cl305 2.03", "Cl304": "Si303 2.03"}, "loewdin_charges_e": {"Si303": 1.09, "Cl304": -0.22, "mean of all atoms": 0.07}, "homo_lumo_gap_eV": {"r²SCAN+rVV10": 7.45, "HSE06-D3(BJ)": 8.21}}, {"state": "the path's start", "is": "a minimum", "energy_eV": -0.38, "lengths_Å": {"Si303–Si28": 3.78, "Cl304–Si27": 4.66, "Si303–Cl304": 2.04}, "stiff_vibrations_per_cm": [2160, 2171, 2293], "bonded_neighbours_Å": {"Si27": "Si59 2.33, Si3 2.34, Si58 2.35", "Si28": "Si59 2.32, Si4 2.34, Si60 2.35", "Si303": "H307 1.47, Cl306 2.03, Cl305 2.03, Cl304 2.04", "Cl304": "Si303 2.04"}, "loewdin_charges_e": {"Si27": 0.01, "Si28": 0.0, "Si303": 1.05, "Cl304": -0.21, "mean of all atoms": 0.04}, "moments_muB": {"cell": -2.0, "Si27": -0.59, "Si28": -0.55}, "gap_eV": {"r²SCAN+rVV10": 1.09, "HSE06-D3(BJ)": 1.43}, "dipole_e_Å": 0.32}, {"state": "intermediate 1", "is": "a minimum", "energy_eV": 0.24, "lengths_Å": {"Si303–Si28": 2.49, "Cl304–Si27": 3.77, "Si303–Cl304": 2.16}}, {"state": "the saddle", "is": "a saddle", "energy_eV": 0.25, "lengths_Å": {"Si303–Si28": 2.46, "Cl304–Si27": 3.6, "Si303–Cl304": 2.19}, "angles_deg": {"Cl304–Si303–Si28": 86, "Si303–Cl304–Si27": 117}, "imaginary_wavenumber_per_cm": 19, "stiff_vibrations_per_cm": [2136, 2180, 2193], "bonded_neighbours_Å": {"Si27": "Si59 2.29, Si3 2.32, Si58 2.34", "Si28": "Si4 2.35, Si59 2.35, Si60 2.37, Si303 2.46", "Si303": "H307 1.49, Cl305 2.13, Cl306 2.15, Cl304 2.19, Si28 2.46", "Cl304": "Si303 2.19"}, "loewdin_charges_e": {"Si27": 0.26, "Si28": -0.04, "Si303": 0.85, "Cl304": -0.3, "mean of all atoms": 0.04}, "gap_eV": {"r²SCAN+rVV10": 0.6, "HSE06-D3(BJ)": 1.02}, "dipole_e_Å": -0.34}, {"state": "the path's end", "is": "a minimum", "energy_eV": -2.34, "lengths_Å": {"Si303–Si28": 2.35, "Cl304–Si27": 2.09, "Si303–Cl304": 4.63}, "stiff_vibrations_per_cm": [2168, 2183, 2233], "bonded_neighbours_Å": {"Si27": "Cl304 2.09, Si59 2.35, Si3 2.35, Si58 2.36", "Si28": "Si303 2.35, Si4 2.36, Si59 2.36, Si60 2.38", "Si303": "H307 1.48, Cl306 2.05, Cl305 2.07, Si28 2.35", "Cl304": "Si27 2.09"}, "loewdin_charges_e": {"Si27": 0.36, "Si28": -0.04, "Si303": 0.79, "Cl304": -0.24, "mean of all atoms": 0.04}, "gap_eV": {"r²SCAN+rVV10": 1.97, "HSE06-D3(BJ)": 2.43}, "dipole_e_Å": 0.18}]}, "structures": {"about": "Positions in Å of the reacting groups and the atoms that hold them, with the vacuum along +z. The slab is periodic in its plane, so two bonded atoms may be printed a cell apart. The minima and saddles are r²SCAN+rVV10's.", "the path's start": "Si3 8.41 15.38 15.01; Si4 10.81 15.39 15.01; Si27 7.76 13.52 13.75; Si28 11.46 13.56 13.72; Si58 5.76 13.47 12.50; Si59 9.60 13.37 12.34; Si60 13.47 13.48 12.50; Si303 12.68 11.49 16.63; Cl304 10.67 11.67 16.88; Cl305 13.59 13.18 17.31; Cl306 13.34 9.89 17.69; H307 13.01 11.32 15.21", "the saddle": "Si3 8.43 15.47 14.99; Si4 10.82 15.47 14.99; Si27 7.81 13.79 13.52; Si28 11.52 13.50 13.91; Si58 5.74 13.44 12.49; Si59 9.75 13.35 12.37; Si60 13.45 13.51 12.53; Si303 11.87 11.87 15.72; Cl304 9.69 11.78 15.84; Cl305 13.16 13.32 16.58; Cl306 12.03 10.54 17.40; H307 12.67 10.99 14.82", "the path's end": "Si3 8.39 15.47 14.98; Si4 10.79 15.48 15.00; Si27 7.72 13.58 13.76; Si28 11.49 13.55 13.83; Si58 5.75 13.51 12.47; Si59 9.62 13.33 12.41; Si60 13.46 13.51 12.51; Si303 12.12 12.13 15.59; Cl304 7.52 12.00 15.12; Cl305 13.35 13.30 16.78; Cl306 10.60 11.45 16.78; H307 12.97 10.99 15.20"}, "notes_on_the_results": {"doubts": ["Intermediate 1 lies 0.63 eV above the path's start. No path up to it was converged, so a higher saddle may lie there.", "The total spin changes between the path's start and intermediate 1. The crossing between the spin states wasn't calculated, and may lie higher or slow the step."]}, "run_times": ["relaxations with the learned potential PET-MAD and D3(BJ) (302 atoms): 51 s on 8 vCPUs (AMD EPYC).", "r²SCAN+rVV10 relaxation in our DFT code, with the learned potential PET-MAD choosing the steps, 2 runs (302 atoms): 612 to 679 s each on 16 vCPUs (AMD EPYC).", "a run of our DFT code that needed more memory, 5 runs (302 atoms): 257 to 816 s each on 16 vCPUs (AMD EPYC, Intel Xeon).", "r²SCAN+rVV10 single point in our DFT code, with a search for lower electronic states, 8 runs (302 to 307 atoms): 342 to 603 s each on 32 vCPUs (AMD EPYC).", "r²SCAN+rVV10 single point in our DFT code, with a search for lower electronic states (302 atoms): 1,069 s on 16 vCPUs (AMD EPYC).", "search for the step's paths with the learned potential PET-MAD and D3(BJ) (307 atoms): 2,530 s on 16 vCPUs (Intel Xeon).", "r²SCAN+rVV10 relaxation in our DFT code, with the learned potential PET-MAD choosing the steps, 3 runs (302 to 307 atoms): 387 to 663 s each on 32 vCPUs (AMD EPYC, Intel Xeon).", "r²SCAN+rVV10 relaxation of a molecule in our DFT code, with the learned potential PET-MAD choosing the steps (5 atoms): 15 s on 8 vCPUs (AMD EPYC).", "r²SCAN+rVV10 single point of a molecule in our DFT code, with a search for lower electronic states (5 atoms): 18 s on 8 vCPUs (AMD EPYC).", "r²SCAN+rVV10 search for saddles and their ends in our DFT code, with the learned potential PET-MAD choosing the steps (307 atoms): 6,941 s on 32 vCPUs (AMD EPYC).", "rev-vdW-DF2 single point of a molecule in our DFT code, with a search for lower electronic states (5 atoms): 12 s on 8 vCPUs (AMD EPYC).", "RPBE single point of a molecule in our DFT code, with a search for lower electronic states (5 atoms): 7 s on 8 vCPUs (AMD EPYC).", "HSE06-D3(BJ) single point of a molecule in our DFT code, with a search for lower electronic states (5 atoms): 16 s on 8 vCPUs (AMD EPYC).", "rev-vdW-DF2 single point in our DFT code, with a search for lower electronic states (302 atoms): 524 s on 32 vCPUs (AMD EPYC).", "RPBE single point in our DFT code, with a search for lower electronic states (302 atoms): 738 s on 16 vCPUs (AMD EPYC).", "HSE06-D3(BJ) single point in our DFT code, with a search for lower electronic states (302 atoms): 44 s on one H200.", "rev-vdW-DF2 single points on 3 structures in our DFT code, with a search for lower electronic states (307 atoms): 943 s on 32 vCPUs (AMD EPYC).", "RPBE single points on 3 structures in our DFT code, with a search for lower electronic states (307 atoms): 764 s on 32 vCPUs (AMD EPYC).", "HSE06-D3(BJ) single points on 3 structures in our DFT code, with a search for lower electronic states (307 atoms): 146 s on one H200.", "r²SCAN+rVV10 force constants by finite differences in our DFT code, 2 runs (307 atoms): 5,695 to 7,491 s each on 16 vCPUs (Intel Xeon).", "r²SCAN+rVV10 force constants by finite differences in our DFT code (5 atoms): 65 s on 8 vCPUs (AMD EPYC).", "r²SCAN+rVV10 force constants by finite differences in our DFT code, 2 runs (302 to 307 atoms): 2,759 to 4,650 s each on 32 vCPUs (AMD EPYC)."]}